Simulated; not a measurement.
{"formula": "InAlP2", "space_group": "P-4m2", "property": "a dopant's or impurity's charge states, levels and formation energy", "of": {"defect": "Co on In's site"}, "series": ["Guests on In's site in InAlP2 (P-4m2)", "Co on In's site in different crystals"], "results": {"r²SCAN": {"method": {"name": "r²SCAN supercell at one k-point, searched from several starting structures in PBEsol, corrected for its size, and set against HSE06's band edges, with the energies of the states that are stable or nearly so from a larger supercell of 96 atoms", "program": "VASP 6.6.1 for the supercells and the alignment of the band edges, and our DFT code for the host's permittivities, gap in HSE06 and competing phases, with our own scripts for the search, the relaxations and the size correction", "known_error": "As it's run here, against 45 measured levels of 3d metals on a site (19 in Si or Ge), this method was 0.21 eV off on average, or 17% of the gap (101% at worst), and mostly too high, where guessing mid-gap is 24% off. Any that it didn't find in the gap (8) count as at its edge. That missed our pass mark, since it often mistook the change from one guest to another. As it's run here, 30 levels of 3d metals were 0.19 eV from measured ones on average, or 22% of their mean depth, and mostly too high. Any that it didn't find in the gap (1) count as at its edge. The tests of the method as it's run here weren't blind: the calculation, and our rules for which values count, were refined after results on those cases had been seen, though nothing was fitted to them. With earlier builds and no larger supercell, a blind test passed our mark on 28 levels of Ti to Cu, nearly all in tetrahedral semiconductors, whose depths were 0.18 eV from measured ones on average (21% of the mean depth), though both in gaps of over 3.5 eV were 0.8 eV too high. Formation energies were checked only for 8 interstitial 3d metals in Si, and were 0.43 eV (16%) from measured ones on average, and mostly too low.", "formation_energies": "They are VASP's, all lowered by 0.03 eV, which is our DFT code's difference from it on single points at a charge of −1, each with its own elements. That is because VASP's PAW files here are lighter."}, "values": {"host_band_gap_in_HSE06_eV": 2.27, "stable_charges": [1, 0, -1, -2], "transition_levels": [{"charges": "+1/0", "above_valence_band_eV": 0.15, "below_conduction_band_eV": 2.12}, {"charges": "0/-1", "above_valence_band_eV": 0.6, "below_conduction_band_eV": 1.67}, {"charges": "-1/-2", "above_valence_band_eV": 2.19, "below_conduction_band_eV": 0.07}], "formation_energy_with_fermi_level_at_valence_band_top_eV": {"+2": 2.17, "+1": 1.8, "0": 1.94, "-1": 2.54, "-2": 4.74, "-3": 7.91}, "formation_energy_with_fermi_level_in_mid_gap_eV": 1.41, "growth_for_these_energies": {"favours_the_defect": "most", "chemical_potentials_from_elements_at_0_K_eV": {"Co": -0.38, "In": -0.1}, "in_equilibrium_with": ["the phases into which the crystal would decompose, in its place", "solid InP from the Materials Project", "solid CoP from the Materials Project"]}, "unpaired_electrons": {"+1": 1, "0": 2, "-1": 3, "-2": 2}, "capture_of_a_carrier": {"charge_before": 0, "captures": "electron", "zero_phonon_line_eV": 1.67, "relaxation_energy_eV": 0.19, "mean_phonon_energy_meV": 37, "huang_rhys_factor": 5.0, "classical_barrier_to_nonradiative_capture_eV": 2.94, "emission_peak_if_radiative_eV": 1.48, "emission_width_at_300_K_eV": 0.25}}, "bader_charges": {"method": "Bader's partition of r²SCAN's density in our DFT code, on VASP's structures and spins, in units of e. They are usually much smaller than formal charges.", "by_the_cell's_charge": {"+1": {"guest": 0.5, "atom_that_it_replaces": 0.97, "nearest_neighbours": [{"element": "P", "count": 4, "mean_charge": -1.34, "in_the_perfect_crystal": -1.58}]}, "0": {"guest": 0.6, "atom_that_it_replaces": 0.97, "nearest_neighbours": [{"element": "P", "count": 4, "mean_charge": -1.47, "in_the_perfect_crystal": -1.58}]}, "−1": {"guest": 0.66, "atom_that_it_replaces": 0.97, "nearest_neighbours": [{"element": "P", "count": 4, "mean_charge": -1.6, "in_the_perfect_crystal": -1.58}]}, "−2": {"guest": 0.45, "atom_that_it_replaces": 0.97, "nearest_neighbours": [{"element": "P", "count": 4, "mean_charge": -1.64, "in_the_perfect_crystal": -1.58}]}}}, "second_code": {"method": "Our DFT code repeated the stable states in r²SCAN as single points on VASP's structures and spins, with its own PAW files and its own energies of the elements. It then searched each for a lower electronic state, with the spin free and the atoms held. The structures, the band edges, any change in a larger supercell and any hydrogen-like estimate are taken from the first calculation, so those aren't checked.", "levels_above_valence_band": {"(+1/0)": {"VASP_eV": 0.15, "dft_eV": 0.14, "difference_as_percent_of_the_gap": -0.3}, "(0/−1)": {"VASP_eV": 0.6, "dft_eV": 0.58, "difference_as_percent_of_the_gap": -0.6}, "(−1/−2)": {"VASP_eV": 2.19, "dft_eV": 2.19, "difference_as_percent_of_the_gap": -0.2}}, "formation_energy_from_the_elements_in_mid_gap": {"VASP_eV": 1.16, "dft_eV": 1.13, "difference_as_percent": -2.7}, "search_by_charge": {"+1": "It found no state more than 0.05 eV lower.", "0": "It found no state more than 0.05 eV lower.", "−1": "It found no state more than 0.05 eV lower.", "−2": "It found no state more than 0.05 eV lower."}}}, "HSE06": {"method": {"name": "HSE06 supercell at one k-point, with the atoms relaxed from where r²SCAN left them after a search in PBEsol, and corrected for its size, with r²SCAN's changes of energy in a larger supercell of 96 atoms", "program": "Our DFT code, after the semilocal runs in VASP 6.6.1, with our own scripts for the search, the relaxations and the size correction", "known_error": "As it's run here, against 45 measured levels of 3d metals on a site (19 in Si or Ge), this method was 0.18 eV off on average, or 16% of the gap (101% at worst), where guessing mid-gap is 24% off. Any that it didn't find in the gap (7) count as at its edge. That missed our pass mark, since it often mistook the change from one guest to another. As it's run here, 30 levels of 3d metals were 0.18 eV from measured ones on average, or 21% of their mean depth. Any that it didn't find in the gap (5) count as at its edge. The tests of the method as it's run here weren't blind: the calculation, and our rules for which values count, were refined after results on those cases had been seen, though nothing was fitted to them."}, "values": {"host_band_gap_eV": 2.27, "stable_charges": [0, -1], "transition_levels": [{"charges": "0/-1", "above_valence_band_eV": 0.31, "below_conduction_band_eV": 1.96}], "capture_of_a_carrier": {"charge_before": 0, "captures": "electron", "zero_phonon_line_eV": 1.96, "relaxation_energy_eV": 0.19, "mean_phonon_energy_meV": 35, "huang_rhys_factor": 5.3, "classical_barrier_to_nonradiative_capture_eV": 4.19, "emission_peak_if_radiative_eV": 1.77, "emission_width_at_300_K_eV": 0.25}}}, "DD-RSH-CAM": {"method": {"name": "DD-RSH-CAM supercell at one k-point, with the atoms relaxed from where r²SCAN left them after a search in PBEsol, and corrected for its size, with r²SCAN's changes of energy in a larger supercell of 96 atoms", "program": "Our DFT code, after the semilocal runs in VASP 6.6.1, with our own scripts for the search, the relaxations and the size correction", "known_error": "As it's run here, against 42 measured levels of 3d metals on a site (19 in Si or Ge), this method was 0.23 eV off on average, or 19% of the gap (89% at worst), where guessing mid-gap is 24% off. Any that it didn't find in the gap (7) count as at its edge. That missed our pass mark, since it often mistook the change from one guest to another. It gave no value for 3 more. As it's run here, 27 levels of 3d metals were 0.44 eV from measured ones on average, or 51% of their mean depth. We count that as a miss. Any that it didn't find in the gap (7) count as at its edge. It gave no value for 3 more, which may be the harder ones. The tests of the method as it's run here weren't blind: the calculation, and our rules for which values count, were refined after results on those cases had been seen, though nothing was fitted to them."}, "values": {"stable_charges": null, "transition_levels": null}}}, "agreement": "The functionals r²SCAN and HSE06 agree that this defect can turn negative (an acceptor level), but not on whether it can also turn positive (a donor level): in r²SCAN it is stable at a charge of +1, 0, −1 and −2; in HSE06 at 0 and −1. A level counts here however deep it is, and needn't dope the crystal. The defect has no settled list of charges in DD-RSH-CAM. The one level that can be compared is (0/−1): r²SCAN and HSE06 put it 26% and 14% of the way up their gaps, and differ by 12% of the gap. Levels that aren't settled in DD-RSH-CAM are left out of this comparison, and may differ more. These results aren't independent: the hybrids start from r²SCAN's structures and spins, or from each other's, and try no other charge, and r²SCAN takes HSE06's band edges.", "formation_energy_from_the_elements_in_mid_gap": {"about": "The guest comes from its element at 0 K, and any atom that it replaces returns to its own, so no compound limits their chemical potentials. The Fermi level is in the middle of HSE06's gap, and each method has its own lowest charge there. The elements have r²SCAN's structures and magnetic orders in each method, but for weak moments and moves worth under 0.05 eV, and any change that r²SCAN found in a larger supercell is added in each. Unless it's noted otherwise, the r²SCAN and rev-vdW-DF2 values are VASP's, shifted by our DFT code's difference from it on single points in r²SCAN. The HSE06 value comes from the same code and supercells as its levels, with no dispersion forces. The rev-vdW-DF2 value comes from single points in VASP on r²SCAN's structures and spins, at each charge within 0.5 eV of the lowest in r²SCAN. HSE06's and rev-vdW-DF2's formation energies haven't been checked against measurements. HSE06's value rests on elemental Co, and a hybrid is poorly suited to a magnetic metal.", "r²SCAN": {"program": "VASP, shifted towards our DFT code", "charge": -1, "energy_eV": 1.13}, "HSE06": {"program": "our DFT code", "charge": -1, "energy_eV": 0.29, "by_charge_with_fermi_level_at_valence_band_top_eV": {"0": 1.11, "−1": 1.42}}, "rev-vdW-DF2": {"program": "VASP, shifted towards our DFT code", "charge": -1, "energy_eV": 1.21}, "agreement": {"on_the_sign": "they agree", "spread_eV": 0.92, "spread_as_percent_of_the_mean_size": 105}}, "explaining_quantities": {"about": "These are for the first supercell, and the charges that came out stable, except those whose energy is only an estimate. Each functional relaxes from the last one's structure, and stops once it's predicted to gain under 8 meV more (16 in r²SCAN, after its first step), so distances may be a few hundredths of an Å off its own minimum, or still the last one's. One k-point can split bonds that should be equal, by as much as 6% for a soft centre in a narrow gap, and so a splitting of that size doesn't show a real distortion. A guest's move off its site may be false too. Orbitals are Kohn–Sham ones at the supercell's one k-point, which misses the band edges, and count from that functional's own valence-band top with no correction for the cell's charge, so they aren't transition levels. The nearest atoms needn't all be bonded.", "host_band_edges_on_r²SCAN's_structure_with_the_mean_potentials_aligned": {"r²SCAN": {"valence_band_top_eV": 0.0, "conduction_band_bottom_eV": 1.92}, "HSE06": {"valence_band_top_eV": -0.27, "conduction_band_bottom_eV": 2.0}}, "host_static_permittivity_in_r²SCAN_principal_values": [10.9, 10.9, 11.0], "r²SCAN": {"moments_and_shares": "within VASP's atomic spheres", "nearest_atoms_of_the_replaced_atom_Å": {"P": [2.54, 2.54, 2.54, 2.54]}, "by_charge": {"+1": {"nearest_atoms_Å": {"P": [2.26, 2.26, 2.26, 2.26]}, "guest_off_its_site_Å": 0.01, "largest_move_of_a_host_atom_Å": 0.3, "the_cell's_moment_μB": 1, "moment_on_the_guest_μB": 1.31, "highest_filled_orbital": {"eV": -0.35, "percent_on_the_guest": 10}, "lowest_empty_orbital": {"eV": 0.18, "percent_on_the_guest": 38}}, "0": {"nearest_atoms_Å": {"P": [2.29, 2.29, 2.32, 2.32]}, "guest_off_its_site_Å": 0.01, "largest_move_of_a_host_atom_Å": 0.26, "the_cell's_moment_μB": 2, "moment_on_the_guest_μB": 1.85, "highest_filled_orbital": {"eV": -0.02, "percent_on_the_guest": 29}, "lowest_empty_orbital": {"eV": 0.24, "percent_on_the_guest": 34}}, "-1": {"nearest_atoms_Å": {"P": [2.34, 2.34, 2.34, 2.34]}, "guest_off_its_site_Å": 0.01, "largest_move_of_a_host_atom_Å": 0.2, "the_cell's_moment_μB": 3, "moment_on_the_guest_μB": 2.25, "highest_filled_orbital": {"eV": 0.13, "percent_on_the_guest": 30}, "lowest_empty_orbital": {"eV": 1.63, "percent_on_the_guest": 84}}, "-2": {"nearest_atoms_Å": {"P": [2.3, 2.31, 2.31, 2.33]}, "guest_off_its_site_Å": 0.12, "largest_move_of_a_host_atom_Å": 0.29, "the_cell's_moment_μB": 2, "moment_on_the_guest_μB": 1.75, "highest_filled_orbital": {"eV": 1.39, "percent_on_the_guest": 81}, "lowest_empty_orbital": {"eV": 2.26, "percent_on_the_guest": 24}}}}, "HSE06": {"moments_and_shares": "Hirshfeld's and Voronoi's, in our DFT code", "nearest_atoms_of_the_replaced_atom_Å": {"P": [2.54, 2.54, 2.54, 2.54]}, "by_charge": {"0": {"nearest_atoms_Å": {"P": [2.37, 2.37, 2.38, 2.38]}, "guest_off_its_site_Å": 0.02, "largest_move_of_a_host_atom_Å": 0.19, "the_cell's_moment_μB": 2, "moment_on_the_guest_μB": 2.35, "highest_filled_orbital": {"eV": -0.23, "percent_on_the_guest": 8}, "lowest_empty_orbital": {"eV": 0.41, "percent_on_the_guest": 12}}, "-1": {"nearest_atoms_Å": {"P": [2.37, 2.37, 2.38, 2.38]}, "guest_off_its_site_Å": 0.01, "largest_move_of_a_host_atom_Å": 0.17, "the_cell's_moment_μB": 3, "moment_on_the_guest_μB": 2.53, "highest_filled_orbital": {"eV": -0.05, "percent_on_the_guest": 10}, "lowest_empty_orbital": {"eV": 2.48, "percent_on_the_guest": 20}}}}, "DD-RSH-CAM": {"moments_and_shares": "Hirshfeld's and Voronoi's, in our DFT code", "nearest_atoms_of_the_replaced_atom_Å": {"P": [2.54, 2.54, 2.54, 2.54]}, "by_charge": {"0": {"is_settled": false, "nearest_atoms_Å": {"P": [2.42, 2.42, 2.47, 2.47]}, "guest_off_its_site_Å": 0.03, "largest_move_of_a_host_atom_Å": 0.11, "the_cell's_moment_μB": 2, "moment_on_the_guest_μB": 2.72, "highest_filled_orbital": {"eV": -0.29, "percent_on_the_guest": 5}, "lowest_empty_orbital": {"eV": 0.46, "percent_on_the_guest": 7}}, "-1": {"is_settled": false, "nearest_atoms_Å": {"P": [2.43, 2.44, 2.44, 2.44]}, "guest_off_its_site_Å": 0.01, "largest_move_of_a_host_atom_Å": 0.11, "the_cell's_moment_μB": 3, "moment_on_the_guest_μB": 2.8, "highest_filled_orbital": {"eV": -0.17, "percent_on_the_guest": 6}, "lowest_empty_orbital": {"eV": 2.7, "percent_on_the_guest": 4}}}}}, "structure": {"host": {"relaxed_in": "r²SCAN", "relaxed_by": "our DFT code", "cell": {"a": 4.016, "c": 5.694}, "sites": [["In", "1a", 0, 0, 0], ["Al", "1c", 0.5, 0.5, 0.5], ["P", "2g", 0, 0.5, 0.2724]], "starting_structure": "a calculated one, made by putting other elements into a structure from the Materials Project or the Crystallography Open Database and relaxing it with the learned potential PET-OMat"}, "defect_in_r²SCAN": {"supercell_vectors_Å": [[-4.016, -8.033, -5.694], [4.016, -8.033, 5.694], [-8.033, 4.016, 5.694]], "the_16_nearest_atoms_from_the_guest_by_charge_Å": {"+1": [["P", 0.0, -1.75, 1.43], ["P", 1.72, -0.01, -1.46], ["P", -1.73, 0.0, -1.45], ["P", -0.01, 1.75, 1.43], ["In", -3.9, 0.01, 0.02], ["In", 3.91, -0.01, -0.01], ["In", -0.01, -3.94, -0.02], ["In", 0.03, 3.94, -0.01], ["Al", 2.0, 1.96, 2.83], ["Al", -2.0, -1.96, 2.83], ["Al", -1.93, 2.02, -2.83], ["Al", 2.01, -1.95, 2.83], ["Al", 1.96, 2.0, -2.83], ["Al", -1.95, -2.02, -2.84], ["Al", -2.02, 1.97, 2.83], ["Al", 1.95, -2.01, -2.85]], "0": [["P", 0.02, -1.77, 1.46], ["P", -0.01, 1.77, 1.46], ["P", 1.83, -0.02, -1.43], ["P", -1.83, 0.01, -1.43], ["In", -0.01, -3.92, -0.02], ["In", 0.01, 3.93, 0.0], ["In", -3.94, 0.01, -0.02], ["Al", 1.99, 1.96, -2.8], ["In", 3.96, -0.02, -0.04], ["Al", -1.97, 1.98, -2.81], ["Al", -1.97, -1.98, -2.82], ["Al", -1.99, -1.96, 2.82], ["Al", 2.0, 1.96, 2.82], ["Al", 1.99, -1.98, -2.82], ["Al", -2.01, 1.97, 2.83], ["Al", 2.01, -1.97, 2.83]], "-1": [["P", 0.0, -1.85, 1.43], ["P", 0.0, 1.85, 1.44], ["P", -1.84, 0.0, -1.46], ["P", 1.84, 0.0, -1.46], ["In", -3.93, 0.01, -0.03], ["In", 3.95, 0.0, -0.05], ["In", -0.01, -3.95, 0.02], ["Al", -1.96, -1.99, 2.79], ["In", 0.0, 3.96, 0.02], ["Al", 1.96, -2.0, 2.8], ["Al", 1.96, 2.0, 2.8], ["Al", -1.97, 2.0, 2.79], ["Al", 1.99, 1.96, -2.81], ["Al", -1.99, 1.97, -2.8], ["Al", -1.99, -1.97, -2.81], ["Al", 1.99, -1.96, -2.82]], "-2": [["P", -1.76, -0.03, -1.48], ["P", 0.14, 1.78, 1.46], ["P", 0.13, -1.81, 1.44], ["P", 1.88, -0.03, -1.38], ["In", -3.82, -0.01, -0.02], ["In", 0.11, 3.89, 0.07], ["Al", -1.81, 1.98, 2.82], ["Al", -1.9, 1.93, -2.8], ["Al", -1.81, -2.02, 2.81], ["Al", -1.89, -1.99, -2.8], ["In", 0.11, -3.92, 0.07], ["Al", 2.1, 1.9, -2.76], ["Al", 2.11, -1.96, -2.77], ["Al", 2.06, 1.98, 2.82], ["In", 4.02, -0.03, -0.05], ["Al", 2.06, -2.03, 2.82]]}}}, "notes": {"on all the methods": ["Charges from +2 to −4 were calculated, in a supercell of 48 atoms whose images lie 10.6 Å apart. There, at one mean-value k-point, away from Γ, VASP relaxed 57 defect structures with PBEsol, and then, with r²SCAN, the best at each charge that the defect held. A relaxation stops, often at its first step in the second functional, once it is predicted to gain under 4 meV more in the first or 8 meV in the second (16 after its first step), and that gain is counted. One that runs out of steps may have up to 50 meV left. The size correction (after Kumagai and Oba) uses a static permittivity of 10.9 to 11.0 by axis. Of the structures in PBEsol, 20 began from random distortions, at charges of +2, +1, 0, −1 and −2. Where PBEsol left other forms near the best there, the lowest few were relaxed in r²SCAN too. That stage found no clearly lower state that is counted.", "An electron that might trap itself beside it wasn't sought.", "Every value leaves out spin–orbit coupling, which in r²SCAN narrows the host's gap by 0.05 eV (3%).", "The host was relaxed with its symmetry kept. On a coarser k-mesh that both codes took, VASP's gap with the supercell's PAW files differs from our DFT code's in HSE06 by +0.003 eV (+0.1%), and in DD-RSH-CAM by +0.011 eV (+0.5%).", "DD-RSH-CAM's share of exact exchange comes from the electronic permittivity in r²SCAN, and wasn't made self-consistent. Fitted to the screening in the random-phase approximation on r²SCAN's bands, its inverse range is 1.22 Å⁻¹.", "The search can still miss a lower structure. In 91 settled defects of a random sample, twelve further random starting structures at each charge that they held lowered the least energy at some Fermi level by over 0.1 eV in 11, in r²SCAN's first supercell. The median of those falls was 0.4 eV (17% of the gap), and the largest 1.9 eV. Counting unstable charges too, 27 of 424 states fell by over 0.1 eV. This record's values include no such further random structures.", "To scale any error here, 0.1 eV is 4.4% of this crystal's gap in HSE06. The tests and other runs of ours that the methods' notes cite mostly used earlier builds of the programs."], "on r²SCAN": ["Aligned by the mean electrostatic potential, HSE06's valence-band top lies 0.27 eV below r²SCAN's, and its conduction-band bottom 0.08 eV above r²SCAN's, whose gap is 1.92 eV with the supercell's settings. Unless it is said below, a deep level stays put while those edges move, so its depth changes by that edge's shift.", "With r²SCAN, VASP also relaxed the states that are stable or nearly so in a larger supercell, of 96 atoms whose images lie 13.9 Å apart, and corrected them likewise. That changed their energies by +0.03 eV at +1, −0.02 eV at 0, +0.01 eV at −1 and −0.03 eV at −2. The results include those changes, while the structures and the relaxation that follows a capture are the first cell's. Any other charge takes the change of the nearest one that was repeated. Counting from the valence-band top, the first cell alone gave (+1/0) at 0.19 eV; (0/−1) at 0.57 eV; (−1/−2) at 2.24 eV.", "At a charge of 0, with two unpaired electrons and 84% of the atoms' spin on one Co, it has 4 P at 2.29 to 2.32 Å, where In had 4 P at 2.54 Å. At a charge of −1, with three unpaired electrons and 89% of the atoms' spin on one Co, it has 4 P at 2.34 Å, where In had 4 P at 2.54 Å. At a charge of +1, with one unpaired electron and 82% of the atoms' spin on one Co, it has 4 P at 2.26 Å, where In had 4 P at 2.54 Å. At a charge of −2, with two unpaired electrons and 95% of the atoms' spin on one Co, it has 4 P at 2.30 to 2.33 Å, where In had 4 P at 2.54 Å.", "These energies put the crystal 14 meV per atom above its competing phases of other formulas, which is within the functional's error, so it is taken as level with them, which narrows the chemical potentials' range or fixes them.", "At a charge of 0 the defect can capture an electron from the conduction-band bottom, which frees 1.67 eV. The atoms then move, by 1.4 amu^½ Å in mass-weighted distance, and give 0.19 eV to phonons, so the emission peaks at 1.48 eV. Of that relaxation, 0.06 eV is the correction for the cell's size, mostly for the ions' polarisation beyond it. The motion and its forces are only those within the cell. By the forces that set off that motion, the phonons' mean energy is 37 meV, and so the Huang–Rhys factor is 5.0. That makes the band 0.20 eV wide at half its height in the cold, and 0.25 eV at 300 K. The two states' parabolas cross 2.9 eV up, which is the classical barrier to capture without light. Any error in HSE06's gap passes into these energies. Stiff modes rule the phonons' mean energy, so the Huang–Rhys factor is a lower bound. This isn't the light of a transition within Co's own d or f shells, which wasn't calculated. In our tests of an earlier version of this method in GaN, emission peaks were 0.15 to 0.9 eV too low, or 4 to 26% of its gap.", "Where Co has a partly filled d or f shell, its levels are less sure, since r²SCAN misplaces such a shell. That near the conduction-band bottom, and at so high a charge, (−1/−2) may not lie in the gap at all, given the error of the correction for the cell's size.", "With the Fermi level at the valence-band top, the formation energy is 11.55 eV at a charge of −4. By these runs that charge is never stable, and in a larger cell the defect may not keep it.", "At a charge of +2 and −3, where it isn't stable, the last carriers may be the band's own, which only so small a cell holds near the defect. The size correction reaches 1.8 eV in the first supercell, so the energy at a charge of −3 is less sure. The level (+1/0) lies inside r²SCAN's own valence band, and would leave the gap if it moved with that edge to HSE06's. The level (−1/−2) lies inside r²SCAN's own conduction band, and would leave the gap if it moved with that edge to HSE06's.", "The chemical potentials rest on energies at 0 K in r²SCAN, by our DFT code, of the elements, the host and any competing phases, each relaxed within its symmetry and searched for lower magnetic states in small cells. Those phases were picked from lists of known and predicted crystals by earlier calculations and learned potentials' estimates, so one may have been missed. Unmeasured cells that seem to be only the host with a little of the guest weren't counted.", "The formation energy depends only on the difference between the two chemical potentials, and other pairs may give the same.", "Only the nearest neighbours are listed, so longer bonds may be left out."], "on HSE06": ["Our DFT code then relaxed the perfect cell and nine of the defect's structures in HSE06, on the same lattice. The perfect cell's atoms hardly moved. The valence-band top and the gap of 2.27 eV are HSE06's by our DFT code for the crystal's own cell, whose atoms were relaxed likewise, but on a k-mesh and with its symmetry kept. That hardly changed the gap.", "At each structure's end our DFT code searched for a lower electronic state, with the net spin free. The atoms were held in that search, so it can miss a state that is lower only once they have moved. At a charge of +2 it found a state 0.16 eV lower, with a net moment of 0.0 μB, which isn't counted, since a carrier is in a band or a wide orbital there, which gains too much by exchange with itself in so small a cell. At a charge of −4 it found a state 0.47 eV lower, with a net moment of 2.0 μB, which isn't counted, since a carrier is in a band or a wide orbital there, which gains too much by exchange with itself in so small a cell.", "With r²SCAN, VASP also relaxed the states that are stable or nearly so in a larger supercell, of 96 atoms whose images lie 13.9 Å apart, and corrected them likewise. That changed their energies by +0.03 eV at +1, −0.02 eV at 0, +0.01 eV at −1 and −0.03 eV at −2. HSE06 wasn't run in that cell, and its energies at those charges are given the same changes. Any other charge takes the change of the nearest one that was repeated.", "As the Fermi level rises through the gap, the defect's charge goes from 0 to −1. (0/−1) lies 0.31 eV above the valence-band top and 1.96 eV below the conduction-band bottom. No positive state was found to be stable in the gap (though the crossing (+1/0) lies only 0.18 eV inside the valence band).", "Counting from the valence-band top, the study from r²SCAN's energies, in the same gap, has (+1/0) at 0.15 eV; (0/−1) at 0.60 eV; (−1/−2) at 2.19 eV.", "At a charge of 0, with two unpaired electrons and 77% of the atoms' spin on one Co, it has 4 P at 2.38 Å, where In had 4 P at 2.54 Å. At a charge of −1, with three unpaired electrons and 84% of the atoms' spin on one Co, it has 4 P at 2.38 Å, where In had 4 P at 2.54 Å.", "In HSE06 some of the charge is in a band at a charge of −3, so that state is left out.", "The defect's own relaxation in HSE06 gained 0.01 eV at +2, 0.13 eV at +1, 0.08 eV at 0, 0.04 eV at −1, 0.04 eV at −2 and 0.01 eV at −4.", "At a charge of 0 the defect can capture an electron from the conduction-band bottom, which frees 1.96 eV. The atoms then move, by 1.4 amu^½ Å in mass-weighted distance, and give 0.19 eV to phonons, so the emission peaks at 1.77 eV. Of that relaxation, 0.05 eV is the correction for the cell's size, mostly for the ions' polarisation beyond it. The motion and its forces are only those within the cell. By the forces that set off that motion, the phonons' mean energy is 35 meV, and so the Huang–Rhys factor is 5.3. That makes the band 0.19 eV wide at half its height in the cold, and 0.25 eV at 300 K. The two states' parabolas cross 4.2 eV up, which is the classical barrier to capture without light. Any error in HSE06's gap passes into these energies. Stiff modes rule the phonons' mean energy, so the Huang–Rhys factor is a lower bound. This isn't the light of a transition within Co's own d or f shells, which wasn't calculated. This hybrid's light, as it's calculated here, wasn't checked against measurement.", "Where Co has a partly filled d or f shell, its levels are less sure, since its starting structures and spins come from semilocal functionals, and a hybrid too can misplace such a shell.", "Only the nearest neighbours are listed, so longer bonds may be left out."], "on DD-RSH-CAM": ["Our DFT code then relaxed the perfect cell and nine of the defect's structures in DD-RSH-CAM, on the same lattice. The perfect cell's atoms moved by up to 0.01 Å, which gained 0.00 eV, and the defect's structures were given the same moves beforehand. The valence-band top and the gap of 2.38 eV are DD-RSH-CAM's by our DFT code for the crystal's own cell, whose atoms were relaxed likewise, but on a k-mesh and with its symmetry kept. That hardly changed the gap. DD-RSH-CAM's share of exact exchange falls from 100% at short range to 12% at long range, which is the inverse of the crystal's electronic permittivity, and is half way between at 0.4 Å.", "At each structure's end our DFT code searched for a lower electronic state, with the net spin free. The atoms were held in that search, so it can miss a state that is lower only once they have moved. At a charge of +2 it found a state 2.80 eV lower, with a net moment of 0.0 μB, which isn't counted, since a carrier is in a band or a wide orbital there, which gains too much by exchange with itself in so small a cell.", "With r²SCAN, VASP also relaxed the states that are stable or nearly so in a larger supercell, of 96 atoms whose images lie 13.9 Å apart, and corrected them likewise. That changed their energies by +0.03 eV at +1, −0.02 eV at 0, +0.01 eV at −1 and −0.03 eV at −2. DD-RSH-CAM wasn't run in that cell, and its energies at those charges are given the same changes. Any other charge takes the change of the nearest one that was repeated.", "Its levels in DD-RSH-CAM aren't settled, since at a charge of 0 a carrier has a wide orbital, which in so small a cell gains up to 0.2 eV too much by exchange with itself.", "Counting from the valence-band top, the study from r²SCAN's energies, in HSE06's gap of 2.3 eV, has (+1/0) at 0.15 eV; (0/−1) at 0.60 eV; (−1/−2) at 2.19 eV. That puts (+1/0) 2.12 eV, (0/−1) 1.67 eV and (−1/−2) 0.07 eV below HSE06's conduction-band bottom.", "These further numbers aren't settled. By DD-RSH-CAM's own states, at +2, +1, 0, −1, −2, −3 and −4, (0/−1) lies 0.30 eV above the valence-band top. The energy of so spread a hole depends on the cell. At its one k-point, the perfect crystal's highest filled level lies 0.41 eV below the valence-band top, and the hole gains up to 0.21 eV by exchange with itself."]}, "run_times": ["HSE06 single point, with a search for lower states, in our DFT code, 2 runs (48 atoms): 112 to 279 s each on 8 vCPUs (AMD EPYC, Intel Xeon).", "HSE06 relaxation, with a search for lower states, in our DFT code, 10 runs (48 atoms): 157 to 2,154 s each on 8 vCPUs (Intel Xeon).", "HSE06 band edges of the host in our DFT code, 2 runs (4 atoms): 9 to 10 s each on 16 vCPUs (Intel Xeon).", "HSE06 relaxation of the host's own cell in our DFT code (4 atoms): 10 s on 8 vCPUs (Intel Xeon).", "DD-RSH-CAM single point, with a search for lower states, in our DFT code (48 atoms): 168 s on 8 vCPUs (AMD EPYC).", "DD-RSH-CAM relaxation, with a search for lower states, in our DFT code, 10 runs (48 atoms): 78 to 5,601 s each on 8 vCPUs (AMD EPYC, Intel Xeon).", "DD-RSH-CAM band edges of the host in our DFT code, 2 runs (4 atoms): 7 to 12 s each on 16 vCPUs (AMD EPYC, Intel Xeon).", "DD-RSH-CAM relaxation of the host's own cell in our DFT code (4 atoms): 28 s on 8 vCPUs (Intel Xeon).", "HSE06 single point of a reference in our DFT code, 2 runs (1 to 2 atoms): 20 to 239 s each on 8 vCPUs (AMD EPYC).", "r²SCAN single point, with a search for lower states, in our DFT code, 5 runs (48 atoms): 45 to 170 s each on 8 vCPUs (AMD EPYC, Intel Xeon).", "r²SCAN single point of a reference in our DFT code, 2 runs (1 to 2 atoms): 5 to 28 s each on 8 vCPUs (AMD EPYC)."]}